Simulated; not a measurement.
{"formula": "K2PbMgCl6", "space_group": "P2_1/c", "property": "orbital make-up of the electronic states", "method": {"name": "r²SCAN+rVV10, with Löwdin's projections of the states", "program": "our DFT code", "known_error": "In our tests on 61 crystals, our DFT code and VASP agreed within 0.05 eV on a centre and 1 point on a share nine times in ten, but another choice of orbitals often changes a share by 10 to 60% of itself, and typically moves a centre by 0.1 eV, or by 0.3 for an early metal's d and 0.7 for a metal's p."}, "notes": ["Our DFT code projects the states on free atoms' orbitals, made orthogonal by Löwdin's method, and our own script averages over energy, so counts and shares are approximate.", "A shell's centre is the mean energy of the middle 80% of its filled states, over all its element's atoms, and its marks are the means around their 10% and 90% points. Its count includes its share of the bonds, so a formally empty shell has one too.", "Energies are from the valence-band top, and states are counted down to −17 eV. A shell may have gaps between its marks, so its centre is a mean and needn't be a level. Weight in a distant band can pull a mark far out, and the centre too.", "The shares of the highest filled and the lowest empty state are means over any states that are degenerate with them. Those within 0.3 eV can differ, since a flatter band nearby can outweigh that state.", "The rest of the states lies in shells that aren't named, such as most elements' outer s, or in no orbital, as between the atoms. Most metals' empty p shells aren't projected on, so their neighbours' counts and shares take in part of that weight.", "These states are calculated without spin–orbit coupling, which would split Pb 6p.", "The remaining notes are on the crystal's structure and ground state.", "Without spin–orbit coupling, the gap in r²SCAN+rVV10 of a halide of Tl or Pb is typically about 10% too narrow.", "With spin–orbit coupling a gap in r²SCAN+rVV10 is usually too narrow, so it needn't be nearer the real one than the gap without."], "structure": {"cell": {"a": 7.06, "b": 7.495, "c": 12.419, "beta": 124.37}, "sites": [["K", "4e", 0.2799, 0.0792, 0.7526], ["Pb", "2a", 0, 0, 0], ["Mg", "2d", 0.5, 0, 0.5], ["Cl", "4e", 0.1632, 0.0265, 0.2686], ["Cl", "4e", 0.2591, 0.6783, 0.0515], ["Cl", "4e", 0.3832, 0.2129, 0.0543]], "relaxed_in": "r²SCAN+rVV10", "starting_structure": "a calculated one from the Alexandria database"}, "values": {"filled_shells": {"K 3p": {"electrons_per_atom": 6.0, "centre_eV": -11.52, "lower_mark_eV": -11.6, "upper_mark_eV": -11.5}, "Pb 6s": {"electrons_per_atom": 2.0, "centre_eV": -5.6, "lower_mark_eV": -7.4, "upper_mark_eV": -0.1}, "Pb 6p": {"electrons_per_atom": 1.2, "centre_eV": null, "lower_mark_eV": null, "upper_mark_eV": -1.6}, "Cl 3p": {"electrons_per_atom": 5.7, "centre_eV": -1.53, "lower_mark_eV": -2.9, "upper_mark_eV": -0.7}}, "shares_within_0.3_eV_of_the_valence_band_top_percent": {"Cl 3p": 80, "Pb 6s": 18, "the rest": 2}, "shares_within_0.3_eV_of_the_conduction_band_bottom_percent": {"Pb 6p": 65, "Cl 3p": 10, "the rest": 25}, "shares_of_the_highest_filled_state_percent": {"Cl 3p": 79, "Pb 6s": 20, "the rest": 2}, "shares_of_the_lowest_empty_state_percent": {"Pb 6p": 64, "Cl 3p": 7, "the rest": 29}}, "ground_state": {"method": "r²SCAN+rVV10", "program": "our DFT code", "energy_above_hull_meV_per_atom": 27, "magnetic_order": "none"}, "notes_on_the_results": {"notes": ["Part of Pb 6p lies far down, among the s bands, which pull its lower mark down to −13.8 eV, and can pull its centre too, which comes out at −4.43 eV, so neither is given as a value.", "The highest energy at which K 3p holds most of the states is −11.44 eV, and the next band begins 4.60 eV above that."]}, "run_times": {"this_property": ["Our DFT code, r²SCAN+rVV10 single point with density of states (20 atoms, 48 k-points, 384-point k-mesh for the density of states): 37 s on 16 vCPUs (AMD EPYC)."]}}